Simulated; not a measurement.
{"formula": "AlTiN2", "space_group": "P4/mmm", "property": "barrier to an atom's migration", "of": {"atom": "N", "mechanism": "vacancy", "path": "the easiest that leads in all three directions"}, "method": {"name": "r²SCAN in a supercell, on paths from nudged elastic bands in the learned potential PET-MAD", "program": "The DFT code, with UPET 0.3.1 and ASE 3.30 for the paths"}, "notes": ["The barrier is the least energy, above the lowest form of one isolated vacancy, at which the hops that were found join into one network in three directions. The energy to make the vacancy, its binding to other defects, and zero-point motion are left out.", "The supercell has 64 atoms and repeats every 8.4 Å, with the crystal's lattice held. The vacancy is neutral, since the crystal is a metal.", "The potential's own values and the size corrections come from structures that the learned potential PET-MAD relaxed and DFT didn't. The potential was trained on r²SCAN.", "Each energy has its own size correction, for the strain between the defect and its periodic copies, which the potential finds in a cell of 256 atoms.", "An element's sites are numbered in the order in which the structure lists them.", "Fixed settings of the search for hops, unless a run says otherwise: BFGS relaxes the defect's forms to 0.015 eV/Å or for 150 steps, whichever comes first. A band starts with 5 to 9 images between its ends, and has springs of 1 eV/Å² and the improved tangent. FIRE moves it to 0.3 eV/Å or for 25 steps, and then, with its top image climbing and looser limits for the others, to 0.04 eV/Å or for 80 steps. A band that passes a resting place is split there. A top image that hasn't settled is then moved on its own, by BFGS. A hop is given up if its ends relax to other places, if over 0.12 eV/Å is left on its top image, or if an atom jumps over 2.2 Å between images. In a larger cell BFGS relaxes each form and saddle to 0.01 eV/Å or for 110 steps, with a saddle kept from moving along its band. Any band still running 120 minutes into the search is stopped, and so is any relaxation at 180 minutes.", "Fixed settings of DFT's correction of a hop: it takes up to 10 quasi-Newton steps, which start from the potential's force constants and move no atom over 0.2 Å. They end once the next is predicted to change the energy by under 0.02 eV, or 0.06 after the last that is allowed, and that change is added. A saddle whose first forces reach 0.15 eV/Å (rms) is also tested by a step off it, if any step is left."], "caution": "Some of these results are doubtful; see the notes after them.", "values": {"barrier_in_all_three_directions_eV": 4.32, "hops_calculated_in_DFT": [{"between": "N1 and N2", "length_Å": 2.95, "direction": "along ⟨111⟩", "saddle_above_the_lowest_form_eV": 4.32}], "neighbours_of_the_moving_atom": {"at_the_limiting_saddle": "1 Al at 1.72 Å and 2 Ti at 1.85 to 2.16 Å", "nearest_other_atom_there": "Al at 2.19 Å", "nearest_Al_there_had_they_not_moved": "1.27 Å", "nearest_Al_when_it_is_on_its_lattice_site": "4 at 2.07 Å"}, "size_correction_in_the_barrier_eV": -0.08, "by_the_learned_potential_alone": {"barrier_in_all_three_directions_eV": 4.46, "energies_along_the_limiting_hop_without_size_correction_eV": [0.0, 0.98, 3.47, 4.54, 3.66, 1.35, 0.22], "limiting_hop_bows_by_Å": 0.4}}, "structure": {"cell": {"a": 2.927, "c": 4.204}, "sites": [["Al", "1a", 0, 0, 0], ["Ti", "1d", 0.5, 0.5, 0.5], ["N", "1b", 0, 0, 0.5], ["N", "1c", 0.5, 0.5, 0]], "relaxed_in": "r²SCAN", "starting_structure": "an ordered model of a disordered alloy, made by putting other elements into a structure from the Materials Project or the Crystallography Open Database and relaxing it with the learned potential PET-OMat"}, "ground_state": {"method": "r²SCAN", "program": "dft", "energy_above_hull_meV_per_atom": 267, "magnetic_order": "none"}, "notes_on_the_results": {"notes": ["As the potential relaxes it, without DFT, the vacancy is lowest at N1. It is 0.21 eV higher at N2.", "On the potential's vacancy and saddle, r²SCAN found forces of 0.26 eV/Å (rms). Relaxing them in r²SCAN moved atoms by up to 0.18 Å. That took 1 step for the vacancy and 2 steps for the saddle.", "The easiest path, which crosses the crystal in the ab plane, takes 2.62 eV, by a calculation that rests partly on structures which only the potential relaxed.", "The potential's own barrier is rough, as any over 3 eV is, since a potential learns few cells that are so squeezed.", "In the supercell the potential has 3.32 eV for the saddle that limits its own easiest path, and on the same structures, with no atom moved, a second potential, PET-OMat, has 2.66 eV.", "The search follows a limited number of forms and hops, and can miss a lower path. Of 7 candidate hops, 2 were followed to a saddle.", "The remaining notes are on the crystal's structure and ground state.", "Another structure of this formula, one from the Materials Project in space group R-3m, lies 50 meV per atom below the crystal."]}, "run_times": {"this_property": ["The learned potential PET-MAD, relaxations and nudged elastic bands for a vacancy's hops (63 atoms, at least 2 paths, minima and saddles relaxed again with 255 atoms): 2.3 min on 16 vCPUs (Intel Xeon).", "The learned potential PET-MAD, finite-difference Hessian to precondition DFT's steps, 2 runs (63 atoms): 38 to 62 s each on 4 vCPUs.", "r²SCAN single point, 6 runs (63 atoms, 96 k-points): 19 s to 2.0 min each on 16 vCPUs, summing to 6.7 min.", "Together these used 2.5 vCPU-hours."]}}